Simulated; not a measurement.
{"formula": "C24H26Cl2N4O12", "space_group": "P2/c", "property": "spin–orbit splittings at the band edges", "method": {"name": "r²SCAN with spin–orbit coupling", "program": "dft", "known_error": "In our tests on 11 semiconductors with no atom heavier than tellurium, r²SCAN's split-off energies were typically 5% under the measured ones (in Carrier and Wei, arXiv:cond-mat/0403409), while its gaps are usually too narrow, and its spin splittings have had only one test against measurement (Sakano et al., arXiv:1205.3005)."}, "notes": ["The bands, and so the gap, were made self-consistent with spin–orbit coupling, with no atom moved.", "The crystal has an inversion, which with time reversal keeps every level twofold, so no band's spins are split.", "Coordinates of k are in the reciprocal axes of the conventional cell.", "The remaining notes are on the crystal's structure and ground state.", "The gap in r²SCAN+rVV10 is typically 20 to 30% too narrow, by our tests."], "structure": {"cell": {"a": 10.129, "b": 6.307, "c": 10.966, "beta": 113.84}, "sites": [["C", "4g", 0.0193, 0.2785, 0.4095], ["C", "4g", 0.0705, 0.3823, 0.8086], ["C", "4g", 0.1138, 0.4604, 0.4081], ["C", "4g", 0.1628, 0.211, 0.823], ["C", "4g", 0.2488, 0.4739, 0.5111], ["C", "4g", 0.2951, 0.2038, 0.9298], ["H", "2a", 0, 0, 0], ["H", "4g", 0.1341, 0.0843, 0.7501], ["H", "4g", 0.2911, 0.3544, 0.5883], ["H", "4g", 0.2965, 0.2663, 0.2731], ["H", "4g", 0.3701, 0.074, 0.9467], ["H", "4g", 0.4154, 0.098, 0.2923], ["H", "4g", 0.4389, 0.3528, 0.0943], ["O", "4g", 0.0819, 0.1381, 0.499], ["O", "4g", 0.1087, 0.2741, 0.1698], ["O", "4g", 0.3959, 0.2302, 0.3296], ["N", "4g", 0.3356, 0.3623, 0.0185], ["Cl", "2f", 0.5, 0.8186, 0.25]], "relaxed_in": "r²SCAN+rVV10", "starting_structure": "a measured one from the Crystallography Open Database"}, "values": {"r²SCAN_gap_without_the_coupling_eV": 2.78, "r²SCAN_gap_with_the_coupling_eV": 2.77, "valence_top_at": "zone-boundary point k = (0.5, 0.5, 0)", "conduction_bottom_at": "zone-boundary point k = (0.5, 0.5, 0)", "valence_spin_splitting_meV": 0, "valence_spin_splitting_coefficient_α_eV_Å": 0, "conduction_spin_splitting_meV": 0, "conduction_spin_splitting_coefficient_α_eV_Å": 0}, "ground_state": {"method": "r²SCAN+rVV10", "program": "dft", "energy_above_hull_meV_per_atom": 183, "magnetic_order": "none"}, "notes_on_the_results": {"notes": ["Without the coupling, neither edge is a threefold level that lies clear of the other bands, so no split-off energy is given.", "The remaining notes are on the crystal's structure and ground state.", "Its volume ends 7% smaller and its cell's c ends 6% shorter than in the measured structure from which it began. The calculation leaves out thermal and zero-point expansion."]}, "run_times": {"this_property": ["r²SCAN single point, 2 runs (68 atoms): 9 s (18 k-points) and 22 s (60 k-points) on 16 vCPUs (AMD EPYC).", "r²SCAN single point with band energies, 2 runs (68 atoms, 18 k-points): 17 s (bands at 19 k-points) and 27 s (bands at 56 k-points) on 16 vCPUs (AMD EPYC).", "r²SCAN+SOC single point with band energies (68 atoms, 18 k-points, with a search for the band edges over many further k-points): 43 s on 16 vCPUs (AMD EPYC).", "Together these used 31 vCPU-minutes."]}}